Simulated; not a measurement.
{"formula": "Zr3RuB7", "space_group": "Cmcm", "property": "electric field gradients and quadrupole couplings", "method": {"name": "r²SCAN", "program": "dft", "known_error": "In our tests on 74 crystals, 83 quadrupole couplings of various elements lay typically 10% from the measured ones, and within 25% four times in five, though small ones can be far off."}, "notes": ["The gradients are for atoms at rest. Vzz is the tensor's principal value of largest size. A coupling is the size of eQVzz/h, for the isotope's tabulated quadrupole moment Q (Stone, IAEA, INDC(NDS)-0833, 2021). A site's number counts its element's sites in the structure's order."], "caution": "Some of these results are doubtful; see the notes after them.", "values": {"sites": {"Zr1": {"Vzz_1e21_V_per_m2": -1.33, "asymmetry": 0.7, "isotope": "91Zr", "quadrupole_coupling_size_MHz": 5.66, "highest_NQR_line_MHz": 1.57}, "Zr2": {"Vzz_1e21_V_per_m2": -2.07, "asymmetry": 0.32, "isotope": "91Zr", "quadrupole_coupling_size_MHz": 8.8, "highest_NQR_line_MHz": 2.59}, "Ru": {"Vzz_1e21_V_per_m2": -1.83, "asymmetry": 0.28, "isotope": "101Ru", "quadrupole_coupling_size_MHz": 20.4, "highest_NQR_line_MHz": 6.03}, "B1": {"Vzz_1e21_V_per_m2": -0.39, "asymmetry": 0.39, "Vzz_axis": "along c", "isotope": "11B", "quadrupole_coupling_size_MHz": 0.382, "highest_NQR_line_MHz": 0.196}, "B2": {"Vzz_1e21_V_per_m2": -0.42, "asymmetry": 0.99, "isotope": "11B", "quadrupole_coupling_size_MHz": 0.41, "highest_NQR_line_MHz": 0.236}, "B3": {"Vzz_1e21_V_per_m2": -0.37, "asymmetry": 0.43, "Vzz_axis": "towards a neighbouring B", "isotope": "11B", "quadrupole_coupling_size_MHz": 0.359, "highest_NQR_line_MHz": 0.185}, "B4": {"Vzz_1e21_V_per_m2": -0.28, "asymmetry": 0.0, "Vzz_axis": "towards a neighbouring B", "isotope": "11B", "quadrupole_coupling_size_MHz": 0.271, "highest_NQR_line_MHz": 0.136}}}, "structure": {"cell": {"a": 3.353, "b": 14.951, "c": 9.087}, "sites": [["Zr", "4c", 0, 0.2479, 0.25], ["Zr", "8f", 0, 0.1068, 0.5552], ["Ru", "4c", 0, 0.0502, 0.25], ["B", "4c", 0, 0.4423, 0.25], ["B", "8f", 0, 0.2734, 0.533], ["B", "8f", 0, 0.3665, 0.6507], ["B", "8f", 0, 0.4837, 0.5922]], "relaxed_in": "r²SCAN", "starting_structure": "a calculated one from the Alexandria database"}, "ground_state": {"method": "r²SCAN", "program": "dft", "energy_above_hull_meV_per_atom": 72, "magnetic_order": "none"}, "notes_on_the_results": {"notes": ["By Löwdin's projections, B1's p orbital along the axis of Vzz holds 0.86 electrons, and the two across it 0.89 each on average; B2's p orbital along the axis of Vzz holds 0.87 electrons, and the two across it 0.87 each on average; B3's p orbital along the axis of Vzz holds 0.86 electrons, and the two across it 0.86 each on average. These counts move charge from anions to cations, so they compare only between sites with like neighbours, and to about 0.03 electron. In our tests an imbalance of under 0.2 electron followed the gradient poorly.", "At Zr1, Zr2 and Ru, a coarser mesh of k-points may change the gradient by up to a quarter, or by 0.04 × 10²¹ V/m² where it is small.", "Where the asymmetry is near 1, Vzz's sign and axis say little."]}, "run_times": {"this_property": ["r²SCAN single point with electric field gradients, 2 runs (22 atoms): 9 s (450 k-points) and 13 s (900 k-points) on 16 vCPUs (AMD EPYC).", "r²SCAN single point (22 atoms, 450 k-points): 11 s on 16 vCPUs (AMD EPYC).", "Together these used 8.8 vCPU-minutes."]}}